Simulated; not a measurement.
{"formula": "PrNiB4", "space_group": "I4/mmm", "property": "Bader charges", "method": {"name": "r²SCAN, with Bader's analysis of the density", "program": "our DFT code", "known_error": "In our tests on ten compounds of lanthanides with 4f in the core, our DFT code's charge on the lanthanide was 0.03 to 0.08 e higher than VASP's, and no other element's differed by more."}, "notes": ["Sites are numbered by element in the order of the structure's list, and are given only where an element's atoms differ by 0.05 e or more.", "A Bader charge is not an oxidation state: in a salt it's usually smaller, and in an alloy it also counts how the atoms share the space.", "Our own script averages the atoms' charges, and gives any maximum of the density on a bond between two like atoms of a non-metal or metalloid to those atoms.", "Electrons between the atoms, as in an electride, count as an atom's unless the density has a maximum there.", "The remaining notes are on the crystal's structure and ground state.", "Pr is calculated as trivalent, with its 4f electrons held in the core, so their moment and levels are left out. Its PAW file is pslibrary's, regenerated with an added f projector that was set by agreement with VASP."], "values": {"mean_charges_e": {"Pr": 1.72, "Ni": -0.07, "B": -0.41}, "charges_of_unlike_sites_e": {"B1": -0.34, "B2": -0.48}, "mean_basin_volumes_Å3": {"Pr": 17.0, "Ni": 11.6, "B": 8.9}}, "structure": {"cell": {"a": 7.698, "c": 8.668}, "sites": [["Pr", "4d", 0, 0.5, 0.25], ["Pr", "4e", 0, 0, 0.2938], ["Ni", "8i", 0.2267, 0, 0], ["B", "16l", 0.223, 0.3868, 0], ["B", "16m", 0.2347, 0.2347, 0.151]], "relaxed_in": "r²SCAN", "starting_structure": "a calculated one from the Materials Project"}, "ground_state": {"method": "r²SCAN", "program": "our DFT code", "energy_above_hull_meV_per_atom": 0, "magnetic_order_without_4f_moments": "none"}, "run_times": {"this_property": ["Our DFT code, r²SCAN single point with Bader charges (24 atoms, 7×7×7 k-mesh): 21 s on 16 vCPUs (AMD EPYC)."]}}